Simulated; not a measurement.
{"formula": "Mo2N", "space_group": "I4_1/amd", "property": "pair of antisites", "of": {"defect": "Mo and N on each other's sites", "charge": 0}, "method": {"name": "r²SCAN supercell, relaxed in a fixed cell", "program": "dft", "known_error": "It wasn't checked against measurement; in seven tests a larger cell changed it by up to 0.34 eV, and may change it by more where the two atoms aren't neighbours or leave their sites."}, "notes": ["DFT relaxed at least one pair, and any others may have been relaxed only by a learned potential (PET-OMat).", "The remaining notes are on the crystal's structure and ground state.", "A real form can lie above another if it is made at high pressure or temperature. DFT can also misrank two forms, as r²SCAN puts rutile above anatase, and hcp Co above bcc."], "caution": "The crystal's structure or ground state is in some doubt; see the notes after the results.", "structure": {"origin_choice": 2, "cell": {"a": 4.256, "c": 7.92}, "sites": [["Mo", "8e", 0, 0.25, 0.1389], ["N", "4a", 0, 0.75, 0.125]], "relaxed_in": "r²SCAN", "starting_structure": "a measured one from the Crystallography Open Database"}, "values": {"energy_to_exchange_two_nearby_atoms_eV": null}, "ground_state": {"method": "r²SCAN", "program": "dft", "energy_above_hull_meV_per_atom": 44, "magnetic_order": "none"}, "notes_on_the_results": {"notes": ["Its energy isn't settled. No pair that was calculated stays exchanged: on relaxing, an atom goes back to its own site, or to another site of its element, or a like atom takes the site that it left.", "The remaining notes are on the crystal's structure and ground state.", "Another structure of this formula, one built by analogy with a form of Tc₂N, in space group P6_3/mmc, lies 25 meV per atom below the crystal."]}, "run_times": {"this_property": ["The learned potential PET-OMat, relaxations of a supercell with an antisite pair, 2 runs (72 atoms): 19 s (2 defect positions) and 90 s (1 defect position) on 16 vCPUs.", "r²SCAN relaxation in a fixed cell, 3 runs (72 atoms, 3×3×3 k-mesh): from 15 min (9 steps) to 43 min (20 steps) on 16 vCPUs (AMD EPYC), summing to 82 min.", "r²SCAN single point, 7 runs: from 25 s (6 atoms, 2,160 k-points) to 13 min (72 atoms, 3×3×3 k-mesh, spin-polarised) on 16 vCPUs (AMD EPYC), summing to 42 min.", "r²SCAN single point (6 atoms, 324 k-points): 9 s on 4 vCPUs (AMD EPYC).", "Together these used 34 vCPU-hours.", "Its runs, timed or not, include those on the perfect crystal."]}}